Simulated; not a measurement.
{"formula": "Ba4InNb3O12", "space_group": "Im-3m", "property": "electric field gradients and quadrupole couplings", "method": {"name": "r²SCAN", "program": "dft", "known_error": "In our tests on 74 crystals, none a known magnet or with a U, 83 quadrupole couplings lay typically 10% from the measured ones, but small ones can be far off, and in four salts with nearly degenerate d orbitals Fe's Mössbauer splittings were mostly 1.6 to 3 times too large."}, "notes": ["The gradients are for atoms at rest. Vzz is the tensor's principal value of largest size. A coupling is the size of eQVzz/h, for the isotope's tabulated quadrupole moment Q (Stone, IAEA, INDC(NDS)-0833, 2021). A site's number counts its element's sites in the structure's order.", "Spin–orbit coupling is left out, which can move the gradients at and beside In. In our tests it moved some heavy elements' by next to nothing, and Bi's in Bi₂Se₃ by over half.", "The gradients are those of the magnetic state, whose order, uneven filling of the orbitals or slight distortion can give a site a gradient or an asymmetry that the structure's symmetry forbids. Where it makes a site's atoms differ, the largest is given. An NQR line leaves out the hyperfine field of that order, which would split it.", "The remaining notes are on the crystal's structure and ground state.", "Without a U, r²SCAN can turn an insulating oxide or halide with moments into a metal.", "r²SCAN can give a metal moments that are too large, or that the real one lacks, and can choose the wrong order."], "caution": "Some of these results are doubtful; see the notes after them.", "values": {"sites": {"Ba": {"Vzz_1e21_V_per_m2": 0.78, "asymmetry": 0.0, "isotope": "137Ba", "quadrupole_coupling_size_MHz": 4.43, "highest_NQR_line_MHz": 2.22}, "In": {"Vzz_1e21_V_per_m2": 0.0}, "Nb": {"Vzz_1e21_V_per_m2": -5.21, "asymmetry": 0.0, "Vzz_axis": "along ⟨100⟩ (towards a neighbouring O)", "isotope": "93Nb", "quadrupole_coupling_size_MHz": 40.3, "highest_NQR_line_MHz": 6.72}, "O1": {"Vzz_1e21_V_per_m2": 1.85, "asymmetry": 0.0, "isotope": "17O", "quadrupole_coupling_size_MHz": 1.14, "highest_NQR_line_MHz": 0.343}, "O2": {"Vzz_1e21_V_per_m2": 2.71, "asymmetry": 0.0, "isotope": "17O", "quadrupole_coupling_size_MHz": 1.68, "highest_NQR_line_MHz": 0.503}}}, "structure": {"cell": {"a": 8.266}, "sites": [["Ba", "8c", 0.25, 0.25, 0.25], ["In", "2a", 0, 0, 0], ["Nb", "6b", 0, 0.5, 0.5], ["O", "12d", 0.25, 0, 0.5], ["O", "12e", 0.2597, 0, 0]], "relaxed_in": "r²SCAN", "starting_structure": "a calculated one from the Alexandria database"}, "ground_state": {"method": "r²SCAN", "program": "dft", "energy_above_hull_meV_per_atom": 67, "magnetic_order": "ferromagnetic"}, "notes_on_the_results": {"notes": ["Among the atoms of Nb, Vzz lies along 3 different directions.", "By Löwdin's projections, Nb's d orbitals hold 3.24 electrons, and dxy + dx²−y² − (dxz + dyz)/2 − dz² is +0.11, with z along the axis of Vzz. These counts move charge from anions to cations, so they compare only between sites with like neighbours, and to about 0.03 electron. A positive imbalance makes Vzz more positive, but uneven p orbitals, which aren't counted, often outweigh it.", "At Ba, O1 and O2, a coarser mesh of k-points may change the gradient by up to a quarter, or by 0.04 × 10²¹ V/m² where it is small.", "The remaining notes are on the crystal's structure and ground state.", "The Nb ions lie on a symmetry axis and, by a rough count from the net moment, may have their d level partly filled, and no run started from a Jahn–Teller distortion that alternates from ion to ion. So r²SCAN could have missed a gap that needs such a distortion, or an order of the orbitals or charges.", "The ground state's Fermi level lies about 0.6 eV above a gap of about 2.9 eV, with 2 electrons between them for every 20 atoms."]}, "run_times": {"this_property": ["r²SCAN single point with electric field gradients, 2 runs (20 atoms, spin-polarised): 17 s (7×7×7 k-mesh) and 24 s (9×9×9 k-mesh) on 16 vCPUs (AMD EPYC).", "r²SCAN single point (20 atoms, 8×8×8 k-mesh, spin-polarised): 29 s on 16 vCPUs (AMD EPYC).", "Together these used 19 vCPU-minutes."]}}